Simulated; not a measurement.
{"material": "amorphous Ta₆₀Ba₂₀La₁₀Si₁₀ oxide", "nominal_atomic_percent": {"Ba": 6.56, "La": 3.28, "O": 67.21, "Si": 3.28, "Ta": 19.67}, "how_its_cells_were_made": "The learned potential PET-MAD-S 1.6 cooled 6 melts of about 98 atoms (starting temperature 3900 to 4500 K) at 86 to 99 K/ps, with its pressure corrected to DFT's, to 45% of their starting temperature, and then to 300 K in a few ps. VASP, in r²SCAN+rVV10 without spin, then relaxed each glass's atoms and volume at 0 K. Springs kept the hot anions from pairing. So fast a quench leaves more disorder than a real glass has, and the composition may really crystallise or unmix.", "cells": 6, "density": {"method": "The volume that VASP's r²SCAN+rVV10 gave after the learned potential's quench.", "known_error": "It was 4% from the measured density (root mean square) in 45 oxide glasses and dense films.", "g_per_cm3": 6.82}, "thermal_conductivity": {"method": "Calculated by the harmonic theory of Allen and Feldman, in r²SCAN+rVV10 without spin, by our plane-wave PAW DFT code. That relaxed each cell's atoms again at its volume, to 0.003 eV/Å, and found its force constants by perturbation theory, at 500 eV and Γ. They were interpolated to 4×4×4 wavevectors, with the long-ranged forces of the Born charges. A mode's diffusivity sums its couplings to the others by the heat flux, and we gave that sum's delta function a Gaussian's standard deviation of 1 to 1.1 meV, which is four spacings of the lower half of the modes. The modes have Bose–Einstein statistics, and the structure is frozen at every temperature. Anharmonicity, the long free paths of sound waves, any electrons' heat and a film's interfaces are left out.", "known_error": "It usually reads low, and it failed its check on films. For about 55 bulk oxide glasses at room temperature, it gave a median 0.8 of the measured value, and 0.65 to 1.1 for eight in ten. About a quarter of those were measured as diffusivities, which we multiplied by our own heat capacities. For 19 oxide and nitride films the median was 0.8 too, but that range was 0.5 to 1.6, and it predicted the changes between one laboratory's films no better than assuming none. In–Zn and In–Ga–Zn oxides read 0.45 to 0.75, and no oxide of Hf or Zr could be checked. Other temperatures are nearly unchecked, and the cold values can be much lower still, as Si₃N₄'s was at 100 K.", "numerical_tests": "In tests on three to fourteen oxide cells each, other k-points, a higher cutoff or HSE06 moved the value at 300 K by under 2%. Twice the atoms moved Al₂O₃'s by 2%, and SiO₂'s by −1 ± 8%. VASP's force constants, with our own sum, agreed within 3% in two cells.", "at_300_k_w_per_m_k": 0.563, "its_standard_error_over_the_cells": 0.02, "by_cell_at_300_k_w_per_m_k": {"1": 0.601, "2": 0.593, "3": 0.624, "4": 0.498, "5": 0.562, "6": 0.497}, "thermal_diffusivity_at_300_k_mm2_per_s": 0.269, "by_temperature_w_per_m_k": {"100 K": 0.316, "150 K": 0.409, "200 K": 0.476, "250 K": 0.526, "300 K": 0.563, "400 K": 0.611, "500 K": 0.639, "600 K": 0.656}}, "minimum_thermal_conductivity": {"method": "Cahill and Pohl's formula, for comparison, with the speeds of sound from Voigt's averages of VASP's r²SCAN+rVV10 elastic constants. For those a learned potential proposed how the ions follow a strain.", "known_error": "For about 75 oxides and nitrides, the value at 300 K was a median 1.0 times the measured one, and 0.7 to 1.6 for eight in ten. Such cells' Young's moduli average about a fifth under the measured ones, so the speeds are probably a tenth low.", "longitudinal_and_transverse_speeds_km_per_s": [3.91, 2.05], "at_300_k_w_per_m_k": 0.69, "at_high_temperature_w_per_m_k": 0.74}, "thermodynamics": {"method": "Our harmonic sums over the same r²SCAN+rVV10 modes of our DFT code, at constant volume.", "known_error": "They weren't checked against measurements. They leave out anharmonicity, expansion, the glass transition and the configurational entropy.", "heat_capacity_j_per_g_k": {"100 K": 0.144, "150 K": 0.202, "200 K": 0.246, "250 K": 0.28, "300 K": 0.306, "400 K": 0.341, "500 K": 0.361, "600 K": 0.374}, "vibrational_entropy_at_300_k_j_per_k_and_mole_of_atoms": 21.9, "zero_point_energy_mev_per_atom": 69.4}, "vibrations": {"method": "Our sums over the same harmonic r²SCAN+rVV10 modes and Allen–Feldman diffusivities of our DFT code, with the cells pooled. A participation ratio is 1 where all atoms share a mode's energy equally.", "known_error": "They weren't checked against measurements. In four cells of various glasses, VASP's wavenumbers agreed within about 5 cm⁻¹ (root mean square). So small a cell describes the lowest band poorly, and overstates a localised mode's participation ratio.", "columns": ["per cent of the modes", "their mean diffusivity in mm²/s", "per cent of the conductivity at 300 K", "their mean participation ratio at Γ", "per cent of the infrared intensity at Γ, by the Born charges of every cell"], "by_wavenumber_per_cm": {"0 to 100": [14.4, 0.431, 30.6, 0.22, 1.3], "100 to 200": [18.2, 0.265, 23.1, 0.31, 5.3], "200 to 300": [15.5, 0.229, 15.6, 0.35, 11.8], "300 to 400": [13.0, 0.244, 12.6, 0.31, 15.7], "400 to 500": [10.0, 0.184, 6.3, 0.22, 11.2], "500 to 600": [7.9, 0.18, 4.0, 0.17, 15.2], "600 to 700": [6.6, 0.218, 3.4, 0.16, 15.2], "700 to 800": [4.9, 0.296, 2.7, 0.18, 11.9], "800 to 900": [5.3, 0.154, 1.2, 0.13, 5.8], "900 to 1000": [3.0, 0.1, 0.3, 0.09, 4.3], "1000 to 1100": [1.2, 0.071, 0.1, 0.04, 2.4]}}, "dielectric_response": {"method": "Perturbation theory in r²SCAN+rVV10 by our DFT code, on a shifted 2×2×2 mesh, with the ions' part from the harmonic modes at Γ. One soft mode can dominate that part in a cell, so these are medians over every cell.", "known_error": "These weren't themselves checked against measurements. In 356 oxide cells both constants were a median 2% above those of a method in VASP, whose static constant erred by about 25% against measured oxides. That one was 1.6 to 1.8 times too high for five of nine films with much La or Zr, and only 0.4 to 0.6 of the four highest measured constants, those of Nb₂O₅, SrTa₂O₆, LaLuO₃ and a bismuth borate.", "electronic_dielectric_constant": 3.83, "static_dielectric_constant": 16.7, "mean_born_charges_e": {"Ba": 2.89, "La": 4.32, "O": -2.26, "Si": 3.53, "Ta": 5.46}}, "run_times": ["r²SCAN+rVV10 relaxation, perturbation theory with a field and Allen–Feldman sums in our DFT code, 6 runs (97 to 101 atoms): 576 to 704 s each on 16 vCPUs (AMD EPYC, Intel Xeon)."]}